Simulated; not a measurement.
{"formula": "Ba2Cu(BO3)2", "space_group": "C2/m", "property": "magnetic ground state among collinear orders", "method": {"name": "r²SCAN", "program": "dft", "known_error": "On insulators without a U in our tests, it told rightly whether a magnet has a net moment or is an antiferromagnet in 124 of 135, missed measured ordered moments by 0.4 μB on average, and gave an order to 9 of 22 that really have none. Its competing phases and elements may have used any of our builds. Put on one zero, their energies agreed within 0.13 meV per atom in nine of ten, but about one magnetic run in fifty ended in another state."}, "notes": ["The moments are spins alone, and a site's is that within a sphere whose radius is about 0.4 of its atom's shortest bond.", "A label such as O2 counts that element's sites, in the structure's order."], "caution": "Some of these results are doubtful; see the notes after them.", "values": {"magnetic_order": "antiferromagnetic", "kind_of_order_is_decided_in_this_method": true, "net_moment_μB_per_formula_unit": 0.0, "site_moments_μB": {"Cu": [0.63, -0.63], "O2": [0.05, -0.05]}, "list_of_orders": [{"order": "the ground state's order (spins opposed in all of the Cu–Cu pairs at 5.05 Å, half at 5.90 Å and all at 6.17 Å)", "energy_meV_per_magnetic_atom": -55}, {"order": "spins opposed in all of the Cu–Cu pairs at 5.05 Å, half at 5.90 Å and none at 6.17 Å", "energy_meV_per_magnetic_atom": -55}, {"order": "parallel spins", "energy_meV_per_magnetic_atom": 0}, {"order": "spins opposed in none of the Cu–Cu pairs at 5.05 Å, none at 5.90 Å and all at 6.17 Å", "energy_meV_per_magnetic_atom": 0.0}]}, "structure": {"cell": {"a": 10.697, "b": 5.044, "c": 6.171, "beta": 115.6}, "sites": [["Ba", "4i", 0.1944, 0, 0.6961], ["Cu", "2a", 0, 0, 0], ["B", "4i", 0.4817, 0, 0.2233], ["O", "4i", 0.3448, 0, 0.1709], ["O", "8j", 0.0562, 0.2644, 0.255]], "relaxed_in": "r²SCAN", "starting_structure": "a calculated one from the Open Quantum Materials Database"}, "ground_state": {"method": "r²SCAN", "program": "dft", "energy_above_hull_meV_per_atom": 6}, "notes_on_the_results": {"notes": ["By their coarse meshes of k-points, the list's energies can be several meV off.", "The crystal lies 6 meV per atom above another structure of this formula, one from the Materials Project in space group Pnma.", "Spins are opposed in all of the Cu–Cu pairs at 5.04 Å and in half at 5.91 Å. The spins form alternating (1 1 −1) layers, 3.9 Å apart.", "This is the lowest state found from seven collinear starts. The list's distances and energies, per Cu, are from rougher runs with fewer k-points, on the structure relaxed from parallel spins. With the two compared states relaxed and with the full k-points, this state lies 56 meV per Cu below parallel spins. The list leaves out further states, from +0.1 up.", "Without a U, the gap in r²SCAN of a compound with moments on an open d shell can be several times too narrow."]}}